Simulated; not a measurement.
{"formula": "Ti3Co4Zn", "space_group": "R-3m", "property": "relaxed structure and formation energy", "method": {"name": "r²SCAN", "program": "dft", "known_error": "On magnetic metals in our tests, it missed measured formation enthalpies by 0.08 eV per atom and volumes by 2% on average. Its competing phases and elements may have used any of our builds. Put on one zero, their energies agreed within 0.13 meV per atom in nine of ten, but about one magnetic run in fifty ended in another state."}, "notes": ["A learned potential took the relaxation's first steps, and DFT finished it. No distortion of lower symmetry was looked for, except any that an order of spins or orbitals brings, so the crystal may be unstable against one.", "The hull is built from a list of measured and predicted phases of these elements, in the same method. Most of those were relaxed by a learned potential and then loosely by DFT, which in a few left the potential's cell as it was.", "In our tests the cohesive energies of 22 transition metals missed by 0.4 eV per atom on average, and a compound carries its elements' errors in proportion.", "The states at the Fermi level are averaged over about 0.1 eV.", "A label such as Ti1 counts that element's sites, in the structure's order.", "The formation energy is relative to ω-Ti (lower in r²SCAN than its usual form), ferromagnetic fcc Co (lower in r²SCAN than its usual form) and hcp Zn.", "Our list of phases has no other structure of this formula, so none was compared.", "r²SCAN puts the magnetic metals Cr, Fe and Co too low in energy beside many of their compounds, so one that has been made can seem unstable, most of all where that element is among its competing phases. In our tests, the formation energies of CoSb, Co₂P, Zr₂Co, HfCo₂, FeGe, FeSi and Cr₃Si lay about 0.1 to 0.2 eV per atom above measured ones, but those of Pt's alloys with Cr or Fe (CrPt₃, FePt, FePt₃ and Fe₃Pt) lay about as far below.", "r²SCAN can give a metal moments that are too large, or that the real one lacks, and can choose the wrong order."], "values": {"formation_energy_eV_per_atom": -0.363, "energy_above_hull_meV_per_atom": 0, "cohesive_energy_eV_per_atom": 4.67, "band_gap_eV": 0.0, "states_at_fermi_level_per_eV_per_atom": 0.33, "unenhanced_sommerfeld_coefficient_mJ_per_K2_per_mol_of_atoms": 0.77, "density_g_per_cm3": 7.28, "volume_Å3_per_atom": 12.68, "magnetic_order": "ferromagnetic", "kind_of_order_is_decided_in_this_method": true, "net_moment_μB_per_formula_unit": 2.01, "dimensions_of_bonding": 3, "is_polar": false, "nearest_neighbours_Å": {"Ti–Co": 2.48, "Co–Zn": 2.57}, "neighbours": {"Ti1": "8 Co (2 at 2.48 and 6 at 2.53 Å) and 6 Ti at 3.00 Å", "Ti2": "8 Co at 2.49 to 2.61 Å, 3 Zn at 2.88 Å and 3 Ti at 3.00 Å", "Co1": "5 Ti (1 at 2.48, 3 at 2.49 and 1 at 2.51 Å), 3 Zn at 2.57 Å and 3 Co at 2.93 Å", "Co2": "7 Ti (3 at 2.53, 3 at 2.60 and 1 at 2.61 Å), 1 Zn at 2.60 Å and 6 Co (3 at 2.88 and 3 at 2.93 Å)", "Zn": "8 Co (6 at 2.57 and 2 at 2.60 Å) and 6 Ti at 2.88 Å"}, "lowest_mixture_of_other_formulas": [{"formula": "Ti5Co6Zn", "space_group": "Immm", "share_of_atoms": 0.75, "formation_energy_eV_per_atom": -0.376, "structure_is_from": "Alexandria"}, {"formula": "TiCo2Zn", "space_group": "Fm-3m", "share_of_atoms": 0.25, "formation_energy_eV_per_atom": -0.268, "structure_is_from": "the Materials Project"}], "energy_above_that_mixture_meV_per_atom": -14}, "structure": {"cell": {"a": 4.15, "c": 20.408}, "sites": [["Ti", "3a", 0, 0, 0], ["Ti", "6c", 0, 0, 0.2446], ["Co", "6c", 0, 0, 0.1215], ["Co", "6c", 0, 0, 0.3725], ["Zn", "3b", 0, 0, 0.5]], "relaxed_in": "r²SCAN", "before_relaxation": {"source": "a calculated one from the Alexandria database", "space_group": "R-3m", "cell": {"a": 4.159, "c": 20.454}, "sites": [["Ti", "3a", 0, 0, 0], ["Ti", "6c", 0, 0, 0.2448], ["Co", "6c", 0, 0, 0.1207], ["Co", "6c", 0, 0, 0.3719], ["Zn", "3b", 0, 0, 0.5]]}}, "notes_on_the_results": {"notes": ["The relaxed crystal is itself among the listed phases, one from Alexandria."]}, "run_times": {"relaxation_and_ground_state": ["The learned potential PET-OMat, first guess at the structure, which DFT may not use (8 atoms): 9 s on 4 vCPUs (Intel Xeon).", "r²SCAN single point, 2 runs (8 atoms, spin-polarised): 16 s (108 k-points) and 68 s (392 k-points, light settings) on 4 vCPUs (Intel Xeon).", "r²SCAN relaxation (8 atoms, 392 k-points, spin-polarised, 6 steps): 47 s on 4 vCPUs (Intel Xeon Platinum 8259CL).", "r²SCAN relaxation, 3 runs (16 atoms, spin-polarised): from 40 s (192 k-points, 6 steps) to 47 s (200 k-points, 6 steps) on 16 vCPUs (AMD EPYC), summing to 2.1 min.", "r²SCAN single point, 20 runs: from 5 s (8 atoms, 392 k-points, light settings) to 2.8 min (16 atoms, 196 k-points, spin-polarised, light settings) on 4 vCPUs, summing to 18 min.", "r²SCAN single point with band energies, 2 runs (8 atoms, 864 k-points, spin-polarised): 22 s (bands at 5 k-points) and 31 s (bands at 213 k-points) on 4 vCPUs.", "Together these used 2.0 vCPU-hours."]}}